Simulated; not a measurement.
{"formula": "C14H18Cl4MoN2", "space_group": "C2/m", "property": "refractive index and optical absorption", "method": {"name": "r²SCAN+rVV10 by independent particles, moved to HSE06's gap, without excitons, local fields, phonons or spin–orbit coupling", "program": "dft", "known_error": "We have no test on magnets, and in our tests on 54 other crystals with direct gaps over 1.2 eV, it missed the refractive index measured below the gap by 3% on average."}, "notes": ["The onsets share the error of HSE06's gap. In our one test on a magnet of a 4d or 5d metal HSE06's gap was about 2 eV wider than the measured one, and in 44 magnetic insulators of 3d metals it missed by 0.7 eV on average.", "Coordinates of k are in the reciprocal axes of the conventional cell.", "The remaining notes are on the crystal's structure and ground state.", "Without a U, the gap in r²SCAN+rVV10 of a compound with moments on an open d shell can be several times too narrow.", "r²SCAN+rVV10 can choose the wrong magnetic order, or give one to a crystal that really has none."], "caution": "Some of these results are doubtful; see the notes after them.", "structure": {"cell": {"a": 16.191, "b": 7.256, "c": 7.031, "beta": 98.05}, "sites": [["N", "4i", 0.1202, 0, 0.1864], ["H", "4i", 0.0645, 0, 0.4338], ["H", "4i", 0.1884, 0, 0.9595], ["H", "4i", 0.1949, 0, 0.6542], ["H", "4i", 0.3258, 0, 0.1627], ["H", "4i", 0.4145, 0, 0.8509], ["H", "8j", 0.1081, 0.3808, 0.4827], ["H", "8j", 0.1805, 0.3779, 0.1864], ["Mo", "2a", 0, 0, 0], ["C", "4i", 0.1235, 0, 0.3783], ["C", "4i", 0.1931, 0, 0.1144], ["C", "4i", 0.1978, 0, 0.5016], ["C", "4i", 0.2694, 0, 0.2291], ["C", "4i", 0.2737, 0, 0.4295], ["C", "4i", 0.3519, 0, 0.7704], ["C", "4i", 0.3562, 0, 0.5561], ["Cl", "8j", 0.0482, 0.2283, 0.8053]], "relaxed_in": "r²SCAN+rVV10", "starting_structure": "a measured one from the Crystallography Open Database"}, "values": {"refractive_index_at_long_wavelengths": 1.84, "electronic_permittivity": 3.39, "refractive_index_at_589_nm": 1.89, "refractive_index_at_589_nm_by_polarisation": {"along b": 1.8, "at 49° from c": 1.92, "at 41° from a": 1.96}, "birefringence_at_long_wavelengths": 0.165, "birefringence_at_589_nm": 0.158, "abbe_number": null, "onset_of_direct_absorption_at_1_per_μm_eV": 3.43, "onset_above_band_gap_eV": 1.69, "onset_of_direct_absorption_at_10_per_μm_eV": 3.59, "direct_absorption_at_589_nm_per_μm": 0.029, "efficiency_of_an_ideal_solar_cell_0.5_μm_thick_by_direct_absorption_percent": 2.1}, "ground_state": {"method": "r²SCAN+rVV10", "program": "dft", "energy_above_hull_meV_per_atom": 139, "magnetic_order": "ferromagnetic", "kind_of_order_is_decided_in_this_method": false}, "notes_on_the_results": {"notes": ["Every transition is moved up by 1.14 eV, which makes the least direct gap 1.78 eV, as in HSE06. The band gap in HSE06 is 1.74 eV, and without phonons nothing is absorbed between the two.", "The transition across r²SCAN+rVV10's least direct gap, at the zone-boundary point k = (1, 0, 0), is forbidden or nearly so: its Kane energy 2|p|²/m is under 0.01 eV. The first transition at that point whose mean Kane energy is 1 eV or more lies 2.36 eV higher.", "Direct absorption that is under 1 per μm, but can still matter in a thick piece, begins at the least direct gap of 1.78 eV.", "Some polarisation reaches 1 per μm at 3.34 eV, and at 4.07 eV all of them do, a spread of 0.74 eV. The first polarisation lies along b and the last at 47° from a, 90° apart.", "Up to 9 eV, the mean ε₂, smoothed by 0.1 eV, has peaks of 1.4 at 3.8 eV, 2.0 at 4.7 eV, 3.2 at 6.1 eV and 3.9 at 6.6 eV.", "Light of 589 nm lies above the direct gap, so the index there is the real part of a complex one, which we haven't tested and which can change fast with the wavelength. The mean index rises by 0.0400 from 656 to 486 nm, for an Abbe number of 22.3, which doesn't count, since the crystal absorbs at or near those wavelengths.", "Sunlight (AM1.5G) offers 21.4 mA/cm² above the band gap of 1.74 eV, of which a film 500 nm thick on a mirror, with no reflection at its front, absorbs 1.7. With only the radiative loss of a perfect absorber with that gap, a film's efficiency would be 2.1%. That is as uncertain as the absorption near the edge.", "The shift exceeds the gap that it corrects, so the strength of the absorption near the edge is uncertain. Where that absorption is strong, the index is uncertain too, even at long wavelengths. In a magnet one shift for all transitions is crude, and those within an ion's own shell, which colour many such crystals, are missing.", "The remaining notes are on the crystal's structure and ground state.", "Its volume ends 7% smaller than in the measured structure from which it began. The calculation leaves out thermal and zero-point expansion.", "The magnetic order is undecided, since the lowest states are too close to rank with confidence. The spins lie 7.0 Å or more apart and hardly couple, so they would be paramagnetic at all but the lowest temperatures.", "The gap depends on the order: in r²SCAN+rVV10 and on the same k-points, another state, with opposed spins and no net moment, has a gap that is 0.06 eV wider."]}, "run_times": {"this_property": ["HSE06 single point with band energies (39 atoms, 24 k-points, bands at 5 k-points, spin-polarised): 45 s on 16 vCPUs (AMD EPYC).", "r²SCAN+rVV10 single point with independent-particle optics (39 atoms, 98 k-points, 167 bands, k·p interpolation between the k-points, spin-polarised): 62 s on 16 vCPUs (AMD EPYC).", "r²SCAN+rVV10 single point with independent-particle optics (39 atoms, 98 k-points, 1 k-point for the optics, 53 empty bands, spin-polarised): 60 s on 16 vCPUs (AMD EPYC).", "Together these used 45 vCPU-minutes."]}}